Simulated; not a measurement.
{"material": "amorphous Zr₅₁Si₃₆Y₁₃ oxynitride with 46% N", "family": "amorphous high-κ oxides", "design": {"base": "Zr", "second": "Y", "second_percent": 13, "third": "Si", "third_percent": 36, "fourth": null, "fourth_percent": 0, "nitrogen": 46}, "nominal_atomic_percent": {"N": 28.12, "O": 33.01, "Si": 13.99, "Y": 5.05, "Zr": 19.82}, "method": "One cell of this glass, which learned potentials quenched from the melt and DFT then relaxed. One cell's values scatter about the glass's. Springs kept the hot anions from pairing. So fast a quench leaves more disorder than a real glass has, and the composition may really crystallise or unmix. VASP then calculated the cells in r²SCAN+rVV10 at one k-point, without spin. A cell counts as relaxed if no force is over 0.15 eV/Å. A learned potential proposes how the ions follow a strain or a field, and directions in which it slides are pinned. That can leave one cell's modulus a fifth too high. The moduli are Voigt's averages, an upper bound. Neighbours are counted within 1.32 times the cation's usual distance to its three nearest anions, and their means are over the cations. The mean bond length averages each kind of bond's median. The formation energy is from the elements' crystals and molecules, whose runs had their own cutoff and k-meshes, with no correction. The electrons' responses are plain r²SCAN's. The spectrum is of independent electrons on a finer mesh, with the empty bands raised by HSE06's shift. Tauc's line is fitted where α is 30,000 to 200,000 per cm, and no gap is given where it ends well below the cells' lowest transitions. The index is at 633 nm, from ε∞ in a finite field, with that spectrum's dispersion.", "check_against_measurements": {"summary": "Against measurements on dense films and bulk glasses of oxides and oxynitrides, this method's mean error, and its root-mean-square error in a change, were: density 1% low and 5% (45 cases); Young's modulus 18% low and 21% (29 cases); index 1% high and 3% (34 cases); dielectric constant κ 3% low and 37% (76 cases); Tauc gap 13% low and 23% (31 cases, and 1 with no value). Over amorphous materials of all sorts, they were 1% high and 2% for 50 bond lengths, and 1% high and 13% for 53 coordination numbers. No formation energy or thermal conductivity was compared.", "properties": {"density": {"bar": "met", "least_change_taken_as_resolved": "12%"}, "Young's modulus": {"bar": "missed, with an error in a change of 21% (23% among films), against a bar of 11% and 64% for predicting no change", "least_change_taken_as_resolved": "26%"}, "refractive index": {"bar": "missed, with an error in a change of 4.1% among films, against a bar of 3.5% and 19% for predicting no change", "least_change_taken_as_resolved": "7%"}, "dielectric constant κ": {"bar": "missed, with an error in a change of 37% (45% among films), against a bar of 15% and 90% for predicting no change", "least_change_taken_as_resolved": "57%"}, "Tauc gap": {"bar": "missed, with an error in a change of 23%, against a bar of 9% and 39% for predicting no change", "least_change_taken_as_resolved": "26%"}, "mean bond length": {"bar": "missed, with an error in a change of 2.7% among films, against a bar of 2% and 22% for predicting no change", "least_change_taken_as_resolved": "4%"}, "mean coordination number": {"bar": "missed, with an error in a change of 13% (15% among films), against a bar of 10% and 69% for predicting no change", "least_change_taken_as_resolved": "17%"}}}, "known_limit": "In the comparison with measurements, five of nine films with much La or Zr had a calculated κ of 1.6 to 1.8 times the measured one, though two of LaLuO₃ had a third too little. So a rise in κ that comes from adding either may not be real.", "atoms_in_the_cell": {"N": 29, "O": 34, "Si": 14, "Y": 5, "Zr": 21}, "density_g_per_cm3": 4.871, "youngs_modulus_gpa": 158.02, "mean_coordination": 5.425, "mean_bond_length_angstrom": 2.082, "formation_energy_ev_per_atom": -2.516, "static_dielectric_constant": 21.837, "refractive_index": 2.313, "tauc_gap_ev": 3.58, "bulk_modulus_gpa": 130.755, "shear_modulus_gpa": 60.843, "electronic_dielectric_constant": 5.071, "hse06_gap_between_levels_at_gamma_ev": 3.556, "failures": [], "structure_from_the_learned_potential": {"cubic_cell_side_angstrom": 10.817, "positions_angstrom": {"N": [[1.046, 4.298, 6.199], [5.405, 0.155, 9.826], [4.195, 7.073, 10.677], [6.482, 5.344, 0.7], [3.18, 2.485, 0.778], [1.186, 7.487, 6.82], [0.054, 8.725, 0.953], [3.89, 1.667, 7.486], [8.641, 10.765, 2.766], [5.151, 3.026, 9.694], [8.67, 0.752, 5.821], [5.219, 9.0, 1.383], [1.393, 1.658, 5.206], [7.027, 2.528, 7.553], [0.322, 0.18, 7.157], [6.262, 4.939, 5.347], [9.912, 7.989, 8.692], [3.144, 1.068, 3.138], [5.764, 6.571, 3.2], [2.797, 5.897, 4.689], [8.225, 5.172, 2.836], [2.63, 10.517, 0.621], [2.059, 8.396, 9.901], [2.037, 6.78, 1.414], [10.061, 2.676, 7.489], [8.882, 7.278, 4.545], [2.491, 9.918, 6.012], [4.416, 6.116, 8.013], [1.856, 5.514, 9.757]], "O": [[3.882, 4.955, 1.999], [9.437, 3.371, 4.897], [3.525, 8.609, 3.391], [1.681, 3.599, 3.482], [10.493, 3.615, 0.855], [6.728, 7.398, 7.057], [0.388, 10.42, 9.804], [6.274, 0.492, 2.09], [8.138, 0.458, 0.315], [6.734, 9.156, 4.335], [0.91, 7.986, 3.602], [5.06, 8.711, 8.375], [7.834, 7.593, 1.691], [8.727, 0.483, 8.544], [5.812, 3.522, 2.971], [1.597, 2.132, 9.232], [8.525, 2.488, 2.542], [8.948, 5.494, 10.141], [0.01, 5.479, 4.16], [2.955, 10.375, 8.73], [6.278, 10.754, 6.839], [6.418, 1.826, 4.927], [8.689, 2.863, 9.93], [4.521, 7.982, 5.856], [7.398, 8.181, 10.093], [3.099, 3.969, 7.649], [8.942, 8.954, 6.474], [6.942, 2.53, 0.804], [0.035, 10.336, 4.502], [9.411, 5.173, 6.896], [0.777, 1.328, 1.638], [3.712, 3.126, 4.966], [10.238, 6.522, 1.971], [6.696, 5.016, 8.574]], "Si": [[9.623, 0.991, 7.223], [1.456, 4.87, 4.627], [10.228, 3.833, 6.241], [2.602, 2.267, 4.171], [1.099, 0.039, 5.631], [2.46, 6.874, 10.541], [5.072, 7.457, 7.278], [1.24, 9.581, 0.092], [0.693, 7.609, 2.053], [9.524, 6.151, 3.436], [2.434, 1.122, 1.595], [7.009, 6.198, 2.097], [7.096, 1.281, 6.295], [7.751, 1.168, 1.841]], "Y": [[4.873, 10.335, 3.392], [10.327, 1.518, 3.518], [10.543, 1.628, 10.293], [7.632, 9.324, 8.125], [1.745, 4.35, 1.082]], "Zr": [[1.19, 9.297, 8.101], [4.201, 10.534, 7.172], [2.404, 7.976, 4.971], [8.775, 9.688, 4.475], [8.425, 4.064, 8.381], [1.846, 2.447, 7.226], [6.806, 7.163, 4.936], [5.988, 6.47, 9.836], [8.566, 4.052, 0.891], [5.141, 3.751, 7.743], [7.136, 9.456, 1.178], [9.95, 7.244, 6.734], [9.437, 7.437, 10.519], [3.591, 1.508, 9.693], [7.378, 3.554, 4.288], [4.119, 7.225, 2.04], [4.583, 4.794, 4.12], [5.079, 3.553, 1.03], [2.314, 5.771, 7.793], [4.148, 9.312, 10.343], [6.854, 1.575, 9.664]]}}, "structure_relaxed_by_dft": {"cubic_cell_side_angstrom": 10.808, "positions_angstrom": {"N": [[1.059, 4.304, 6.199], [5.35, 0.179, 9.802], [4.183, 7.051, 10.64], [6.486, 5.352, 0.721], [3.168, 2.485, 0.781], [1.213, 7.501, 6.816], [0.053, 8.709, 0.97], [3.872, 1.676, 7.467], [8.629, 10.75, 2.734], [5.145, 3.028, 9.688], [8.659, 0.765, 5.806], [5.247, 8.958, 1.359], [1.389, 1.674, 5.193], [7.01, 2.535, 7.532], [0.347, 0.201, 7.135], [6.268, 4.919, 5.366], [9.908, 7.978, 8.652], [3.15, 1.091, 3.14], [5.768, 6.561, 3.222], [2.804, 5.893, 4.67], [8.224, 5.151, 2.855], [2.623, 10.515, 0.634], [2.055, 8.406, 9.908], [2.044, 6.775, 1.411], [10.055, 2.689, 7.463], [8.872, 7.285, 4.544], [2.531, 9.927, 5.957], [4.404, 6.083, 7.973], [1.795, 5.536, 9.739]], "O": [[3.88, 4.939, 1.994], [9.451, 3.372, 4.87], [3.529, 8.582, 3.349], [1.667, 3.613, 3.479], [10.462, 3.598, 0.847], [6.731, 7.398, 7.089], [0.372, 10.403, 9.809], [6.247, 0.494, 2.095], [8.111, 0.449, 0.299], [6.74, 9.16, 4.295], [0.914, 7.975, 3.616], [5.01, 8.705, 8.355], [7.867, 7.572, 1.723], [8.756, 0.498, 8.533], [5.819, 3.512, 2.983], [1.548, 2.107, 9.234], [8.51, 2.477, 2.532], [8.947, 5.489, 10.124], [0.001, 5.501, 4.211], [2.932, 10.381, 8.712], [6.302, 10.733, 6.888], [6.371, 1.792, 4.933], [8.645, 2.873, 9.909], [4.562, 7.927, 5.817], [7.415, 8.173, 10.105], [3.053, 3.929, 7.762], [8.966, 8.965, 6.457], [6.927, 2.512, 0.801], [0.036, 10.341, 4.489], [9.401, 5.183, 6.868], [0.772, 1.332, 1.63], [3.705, 3.149, 4.982], [10.258, 6.478, 1.985], [6.676, 5.007, 8.586]], "Si": [[9.63, 1.003, 7.194], [1.461, 4.877, 4.624], [10.223, 3.849, 6.219], [2.604, 2.286, 4.174], [1.126, 0.046, 5.601], [2.446, 6.873, 10.527], [5.067, 7.446, 7.278], [1.237, 9.579, 0.113], [0.703, 7.593, 2.063], [9.513, 6.142, 3.443], [2.429, 1.123, 1.603], [7.02, 6.192, 2.126], [7.084, 1.269, 6.298], [7.72, 1.173, 1.826]], "Y": [[4.856, 10.32, 3.378], [10.317, 1.526, 3.497], [10.487, 1.599, 10.283], [7.699, 9.306, 8.132], [1.716, 4.339, 1.06]], "Zr": [[1.174, 9.304, 8.107], [4.206, 10.547, 7.169], [2.435, 7.968, 4.952], [8.775, 9.678, 4.46], [8.416, 4.083, 8.361], [1.795, 2.437, 7.225], [6.792, 7.167, 4.965], [6.015, 6.468, 9.848], [8.537, 4.035, 0.899], [5.113, 3.76, 7.732], [7.17, 9.44, 1.234], [9.976, 7.236, 6.676], [9.459, 7.419, 10.495], [3.558, 1.531, 9.678], [7.368, 3.514, 4.315], [4.136, 7.192, 2.016], [4.594, 4.802, 4.123], [5.053, 3.517, 1.051], [2.311, 5.749, 7.784], [4.145, 9.312, 10.329], [6.831, 1.571, 9.628]]}}, "run_times": ["melt and quench on the learned potential PET-MAD-S 1.6 (with VASP's single points, to correct its pressure), 6 runs (100 to 103 atoms): 10,015 to 12,469 s each on 4 vCPUs (AMD EPYC).", "r²SCAN+rVV10 relaxation in VASP, 6 runs (100 to 103 atoms): 318 to 979 s each on 16 vCPUs (AMD EPYC).", "r²SCAN response to a field in VASP, 4 runs (100 to 103 atoms): 1,916 to 4,516 s each on 16 vCPUs (AMD EPYC).", "r²SCAN+rVV10 force constants in VASP, 4 runs (100 to 103 atoms): 587 to 857 s each on 16 vCPUs (AMD EPYC).", "r²SCAN+rVV10 elastic constants in VASP, 5 runs (103 atoms): 630 to 1,064 s each on 16 vCPUs (AMD EPYC, Intel Xeon).", "HSE06 levels in VASP, 4 runs (100 to 103 atoms): 172 to 266 s each on 16 vCPUs (AMD EPYC, Intel Xeon).", "r²SCAN optical spectrum in VASP, 4 runs (100 to 103 atoms): 597 to 811 s each on 16 vCPUs (AMD EPYC, Intel Xeon).", "r²SCAN+rVV10 elastic constants in VASP, with no result: 1,061 s on 16 vCPUs (AMD EPYC)."]}